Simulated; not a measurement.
{"fragment": "SiH3SiH2SiH2", "formula": "Si3H7", "covered_by": "F*, 21 in the cell, or 15.4 a nm²", "face": "C54-TiSi₂(111)", "about": "Part of a network of reactions for the thermal atomic layer deposition of TiSi2 on itself. The slab was cut from the crystal at rev-vdW-DF2's lattice (a = 4.805, b = 8.267, c = 8.541 Å), and is 6.9 Å thick, with its lowest 42% of atoms held and Si outermost. In rev-vdW-DF2 it had the lowest surface energy of 26 endings of 9 low-index faces that aren't polar, each in its smallest cell, at chemical potentials midway between those of the film's equilibria with its two neighbouring solids. In rev-vdW-DF2's tests of this slab with Cl, CO and an adatom, a finer k-mesh than the energies' moved an energy of adsorption by up to 0.01 eV (1.1%), a wider cell (where the site was the same) by 0.006 eV (0.5%), and more held layers by 0.04 eV (3.5%), where the percentages are of those energies' mean size. The film is taken to be this form of the crystal, though it may grow in another, or be amorphous.", "method": "Plane-wave PAW DFT in our DFT code. rev-vdW-DF2 made the structures and vibrations, from starts that learned potentials proposed, and r²SCAN+rVV10, optB88-vdW and RPBE are single points on those structures. optB88-vdW is close kin to rev-vdW-DF2, so their agreement shows little. RPBE has no dispersion, so it binds large fragments too weakly, to the slab and to each other. A star marks what is adsorbed. Energies are electronic, with no zero-point energy unless they say so. PET-MAD ran with D3 dispersion. The slab is Ti24Si48, with its lowest 30 atoms held, in a cell of 1.36 nm² by 25 Å, with a dipole correction. Its k-mesh is 2×2 shifted for structures and 3×3 for energies, which are extrapolated from a Gaussian smearing of 0.2 eV. Each energy had a search for lower electronic states. rev-vdW-DF2's also tested for a magnet, and the other methods have spin only where it found one. In a bond or a structure the slab's atoms are marked (s) and the layer's (l), and z is from the slab's highest atom under the layer alone. Atoms count as bonded within 1.22 times the sum of their covalent radii plus 0.1 Å, and hollows of different stacking aren't told apart. Wavenumbers are with the slab held still, so by the reduced mass the stretch of a bond to one of its atoms is too low, by up to about half where that atom is much the lighter. The layer is held still too, so the stretch of a heavy atom's bond to one of its light atoms can be several times too low. The layer's copies are spectators, and whatever the equation names is added to them. Every structure has that same count, which stay whole on the slab but are arranged anew, and its energy is taken against the layer alone, as its own search arranged it, which needn't be the lowest way. What is added can squeeze the spectators into the rest of a small cell, which can cost more than on a wide face at this coverage. Only a metal atom that is added, bare or in a complex, may bond to spectators, and not if one of its ligands is their like. Any other bond to one counts as another species, and so as another step. Whether such a layer would form, or last at a process's temperature, isn't tested here.", "the_layer_alone_in_rev-vdW-DF2": {"copies_by_their_bonds": {"F to 1 Si and 1 Ti": 11, "F to 1 Si": 9, "F to 2 Ti": 1}, "it_rebuilds_the_face": "It moves atoms of the slab by up to about 1.7 Å."}, "known_errors": ["Against 9 binding energies of H, O and small molecules on Ru, Rh and Ir, derived from measurements, the mean absolute error was 0.33 eV (29% of the mean size) in rev-vdW-DF2, 0.49 (43%) in r²SCAN+rVV10, 0.33 (29%) in optB88-vdW and 0.29 (25%) in RPBE. In rev-vdW-DF2, all of them were too strong. RPBE's error is mostly that of NH₃ and two alkanes, which it binds too weakly or not at all. In rev-vdW-DF2, 7 differences between them of over 0.2 eV (0.61 on average) were 25% off, and 100% had the right sign. So rev-vdW-DF2 missed our pass mark (0.2 eV and 25%, with differences under 50% off and 85% right in sign). Trends between faces are barely tested. No measured case had a halogen, a precursor or a large ligand, or was on Mo or a compound.", "That check is of clean faces. Among spectators only two values were checked, water's binding among O on Ru and CO's barrier to burning among O on Rh (with 0.44 of a layer, against the measured 0.5), and the mean absolute error was 0.18 eV (20% of the mean size) in rev-vdW-DF2, 0.33 (37%) in r²SCAN+rVV10, 0.18 (21%) in optB88-vdW and 0.27 (30%) in RPBE. These are too few for a pass.", "A lower arrangement may exist. A fragment that is no step's reactant has seldom had such a start.", "Of 161 random states and tops on covered faces, a search twice as long from another seed found one lower by over 0.1 eV for 29 (18%), by 1.12 eV at most, and only a higher one for 25. It found one for 1 of the 2 that had none.", "In 14 random cases with no spin in the narrower cells, VASP's r²SCAN+rVV10 gave the saddles' heights over their two ends within 0.008 eV of this program's on average (1.0% of their mean size), and 0.04 eV at worst."], "search": "The learned potential PET-MAD relaxed 124 starts, and then 64 changes to the lowest. Some were set aside, as a spectator rose out of contact with the slab (15 starts); one of the slab's atoms left its site (14 starts); it broke up (11 starts); it bonded to a spectator (9 starts). Another learned potential relaxed the lowest again. DFT relaxed 3 of the proposed structures.", "reaction": "3 SiH4(g) → SiH3SiH2SiH2* + 2.5 H2(g)", "its_energy_eV": {"covered": {"r²SCAN+rVV10": 0.27, "optB88-vdW": 0.0, "RPBE": 1.19, "signs": "too near zero to tell"}, "clean": {"rev-vdW-DF2": -0.8, "r²SCAN+rVV10": -0.8, "optB88-vdW": -0.6, "RPBE": 0.43}}, "rise_from_the_clean_face_eV": {"rev-vdW-DF2": 1.0, "r²SCAN+rVV10": 1.07, "optB88-vdW": 0.61, "RPBE": 0.76, "range": "0.46 eV, 53% of their mean size (0.46 eV without RPBE)", "signs": "agree"}, "in_rev-vdW-DF2": {"bonded": "Si to 1 Si", "bonded_on_the_clean_face": "Si to 1 Si and 1 Ti; Si to 1 Ti; H to 1 Si and 1 Ti", "bonds_to_the_slab_Å": {"Si1–Si(s)": [2.39]}, "own_bonds_Å": {"Si1–H2": 1.49, "Si1–H3": 1.5, "Si1–Si4": 2.35, "Si4–H5": 1.5, "Si4–H6": 1.49, "Si4–Si7": 2.35, "Si7–H8": 1.49, "Si7–H9": 1.49, "Si7–H10": 1.49}, "bader_charge_e": 0.28, "bader_charges_e": {"Si1": 1.34, "Si4": 1.32, "Si7": 2.02}, "work_function_eV": {"the_layer_alone": 6.03, "with_it": 5.7}, "wavenumbers_cm-1": "35 43 61 78 91 91 131 283 332 379 393 439 482 491 602 618 685 718 840 886 896 911 917 2135 2140 2155 2159 2163 2168 2182", "to_the_nearest_spectators_Å": ["H2–F(l) 2.47", "H6–F(l) 2.71", "H6–F(l) 2.74"], "structure_Å": "Si1 0.00 0.00 1.38; H2 0.45 -1.19 0.61; H3 -0.96 -0.45 2.43; Si4 1.77 1.25 2.29; H5 1.16 2.28 3.19; H6 2.48 1.96 1.18; Si7 3.27 -0.13 3.47; H8 2.54 -0.78 4.59; H9 4.38 0.70 4.01; H10 3.82 -1.17 2.56; Si(s) -1.26 1.38 -0.10; F(l) 1.72 -3.12 -0.27; F(l) 1.86 4.14 -0.31; F(l) 4.56 0.98 -0.32"}, "notes_on_the_results": {"doubts": ["SiH3SiH2SiH2*, with the layer, moves an atom of the slab by about 1.82 Å, so it doesn't simply lie on the face as that was cut."]}, "run_times": ["a search for a fragment's layers with the learned potential PET-MAD (102 atoms): 4,499 s on 16 vCPUs (AMD EPYC).", "anneals by molecular dynamics, and relaxations with a learned potential, and not DFT (93 atoms): 82 s on one shared H100.", "relaxations with a learned potential, and not DFT, 2 runs (93 to 103 atoms): 1 to 4 s each on one shared H100.", "rev-vdW-DF2 relaxation of a slab in our DFT code, 8 runs (93 to 103 atoms): 66 to 348 s each on 16 vCPUs (AMD EPYC).", "rev-vdW-DF2 single point on a slab in our DFT code, with a search for lower electronic states, 6 runs (93 to 103 atoms): 50 to 486 s each on 16 vCPUs (AMD EPYC, Intel Xeon).", "a search for a fragment's poses with the learned potential PET-MAD (82 atoms): 626 s on 16 vCPUs (AMD EPYC).", "a search for a fragment's poses among spectators with the learned potential PET-MAD (103 atoms): 1,741 s on 16 vCPUs (Intel Xeon).", "r²SCAN+rVV10 single point on a slab in our DFT code, with a search for lower electronic states, 3 runs (93 to 103 atoms): 118 to 376 s each on 16 vCPUs (AMD EPYC, Intel Xeon).", "optB88-vdW single point on a slab in our DFT code, with a search for lower electronic states, 3 runs (93 to 103 atoms): 48 to 120 s each on 16 vCPUs (AMD EPYC, Intel Xeon).", "RPBE single point on a slab in our DFT code, with a search for lower electronic states, 3 runs (93 to 103 atoms): 59 to 82 s each on 16 vCPUs (Intel Xeon).", "rev-vdW-DF2 force constants of an adsorbate by finite differences in our DFT code, 2 runs (103 atoms): 272 to 821 s each on 16 vCPUs (AMD EPYC)."]}